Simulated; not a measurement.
{"material": "amorphous Si₇₀Al₃₀ oxynitride with 63% N", "family": "silicate glasses and oxynitrides", "design": {"base": "Si", "second": "Al", "second_percent": 30, "third": null, "third_percent": 0, "fourth": null, "fourth_percent": 0, "nitrogen": 63}, "nominal_atomic_percent": {"Al": 12.46, "N": 36.82, "O": 21.63, "Si": 29.08}, "method": "One cell of this glass, which learned potentials quenched from the melt and DFT then relaxed. One cell's values scatter about the glass's. Springs kept the hot anions from pairing. So fast a quench leaves more disorder than a real glass has, and the composition may really crystallise or unmix. VASP then calculated the cells in r²SCAN+rVV10 at one k-point, without spin. A cell counts as relaxed if no force is over 0.15 eV/Å. A learned potential proposes how the ions follow a strain or a field, and directions in which it slides are pinned. That can leave one cell's modulus a fifth too high. The moduli are Voigt's averages, an upper bound. Neighbours are counted within 1.32 times the cation's usual distance to its three nearest anions, and their means are over the cations. The mean bond length averages each kind of bond's median. The formation energy is from the elements' crystals and molecules, whose runs had their own cutoff and k-meshes, with no correction. The electrons' responses are plain r²SCAN's. The spectrum is of independent electrons on a finer mesh, with the empty bands raised by HSE06's shift. Tauc's line is fitted where α is 30,000 to 200,000 per cm, and no gap is given where it ends well below the cells' lowest transitions. The index is at 633 nm, from ε∞ in a finite field, with that spectrum's dispersion.", "check_against_measurements": {"summary": "Against measurements on dense films and bulk glasses of oxides and oxynitrides, this method's mean error, and its root-mean-square error in a change, were: density 1% low and 5% (45 cases); Young's modulus 18% low and 21% (29 cases); index 1% high and 3% (34 cases); dielectric constant κ 3% low and 37% (76 cases); Tauc gap 13% low and 23% (31 cases, and 1 with no value). Over amorphous materials of all sorts, they were 1% high and 2% for 50 bond lengths, and 1% high and 13% for 53 coordination numbers. No formation energy or thermal conductivity was compared.", "properties": {"density": {"bar": "met", "least_change_taken_as_resolved": "12%"}, "Young's modulus": {"bar": "missed, with an error in a change of 21% (23% among films), against a bar of 11% and 64% for predicting no change", "least_change_taken_as_resolved": "26%"}, "refractive index": {"bar": "missed, with an error in a change of 4.1% among films, against a bar of 3.5% and 19% for predicting no change", "least_change_taken_as_resolved": "7%"}, "dielectric constant κ": {"bar": "missed, with an error in a change of 37% (45% among films), against a bar of 15% and 90% for predicting no change", "least_change_taken_as_resolved": "45%"}, "Tauc gap": {"bar": "missed, with an error in a change of 23%, against a bar of 9% and 39% for predicting no change", "least_change_taken_as_resolved": "26%"}, "mean bond length": {"bar": "missed, with an error in a change of 2.7% among films, against a bar of 2% and 22% for predicting no change", "least_change_taken_as_resolved": "4%"}, "mean coordination number": {"bar": "missed, with an error in a change of 13% (15% among films), against a bar of 10% and 69% for predicting no change", "least_change_taken_as_resolved": "17%"}}}, "atoms_in_the_cell": {"Al": 13, "N": 37, "O": 22, "Si": 29}, "density_g_per_cm3": 3.023, "youngs_modulus_gpa": 203.136, "mean_coordination": 4.095, "mean_bond_length_angstrom": 1.751, "formation_energy_ev_per_atom": -1.798, "static_dielectric_constant": 8.776, "refractive_index": 1.897, "tauc_gap_ev": 4.793, "bulk_modulus_gpa": 142.604, "shear_modulus_gpa": 80.444, "electronic_dielectric_constant": 3.512, "hse06_gap_between_levels_at_gamma_ev": 4.605, "failures": [], "structure_from_the_learned_potential": {"cubic_cell_side_angstrom": 10.394, "positions_angstrom": {"Al": [[9.769, 0.983, 9.794], [1.557, 4.898, 6.554], [1.037, 7.374, 1.849], [4.178, 5.306, 5.689], [3.885, 7.894, 0.848], [10.106, 9.589, 7.458], [10.021, 6.9, 4.59], [4.968, 4.6, 0.403], [7.114, 1.878, 1.01], [1.132, 4.169, 9.242], [6.101, 2.833, 3.866], [10.243, 2.18, 6.764], [6.649, 6.895, 1.998]], "N": [[4.334, 4.808, 9.112], [7.185, 2.637, 8.168], [6.127, 7.814, 3.527], [1.35, 3.064, 2.639], [0.346, 8.134, 3.376], [0.998, 8.492, 8.27], [3.605, 2.289, 4.009], [4.512, 10.193, 3.522], [2.603, 0.11, 9.218], [0.137, 3.868, 7.599], [9.975, 7.087, 0.555], [3.795, 6.669, 6.949], [0.133, 4.406, 0.392], [8.33, 4.973, 9.315], [3.412, 1.415, 1.325], [0.709, 1.558, 0.475], [2.435, 2.893, 9.356], [6.593, 0.626, 10.116], [4.993, 6.273, 1.246], [7.21, 4.396, 3.825], [2.055, 5.85, 2.276], [10.219, 9.657, 5.668], [7.387, 8.299, 0.915], [6.187, 8.233, 6.35], [8.188, 4.387, 6.419], [3.007, 1.109, 6.148], [1.768, 5.76, 8.409], [8.207, 6.846, 5.014], [3.279, 3.811, 6.775], [8.69, 1.702, 5.883], [9.896, 0.565, 3.544], [2.086, 4.484, 4.842], [9.25, 2.941, 2.591], [8.686, 2.36, 0.09], [6.064, 1.662, 2.425], [4.583, 1.769, 8.332], [10.067, 5.291, 3.623]], "O": [[6.396, 3.492, 0.26], [6.153, 8.59, 9.02], [2.053, 8.488, 0.683], [10.225, 0.9, 8.071], [3.488, 7.628, 9.447], [0.806, 6.576, 6.074], [6.532, 0.218, 7.417], [9.487, 9.752, 10.321], [3.603, 7.755, 2.611], [5.879, 5.405, 5.967], [6.159, 2.528, 5.568], [2.011, 10.315, 3.9], [0.846, 2.296, 5.202], [7.688, 9.678, 4.697], [4.939, 9.461, 0.975], [4.027, 9.408, 7.429], [9.565, 6.487, 7.879], [8.129, 5.467, 1.619], [8.506, 8.977, 7.828], [3.919, 4.028, 1.828], [4.365, 5.526, 3.945], [3.806, 8.361, 5.071]], "Si": [[8.974, 8.389, 0.469], [4.593, 8.508, 3.672], [3.753, 5.842, 2.522], [7.118, 8.147, 4.886], [6.193, 1.294, 8.559], [3.051, 2.71, 2.415], [7.677, 3.453, 9.559], [10.2, 2.88, 1.084], [7.313, 5.358, 5.293], [9.28, 5.542, 0.311], [6.357, 9.381, 0.027], [2.314, 1.463, 10.303], [7.49, 2.775, 6.452], [3.507, 0.53, 7.704], [4.777, 0.583, 2.032], [4.483, 8.134, 6.522], [3.77, 3.312, 8.37], [2.165, 8.857, 9.428], [0.111, 2.15, 3.599], [3.467, 6.169, 8.504], [8.686, 4.513, 3.009], [8.94, 0.262, 5.004], [1.275, 4.757, 3.348], [6.928, 9.054, 7.628], [0.711, 6.95, 7.704], [9.108, 4.929, 7.726], [0.551, 9.642, 4.095], [3.345, 0.59, 4.525], [2.668, 2.858, 5.421]]}}, "structure_relaxed_by_dft": {"cubic_cell_side_angstrom": 10.379, "positions_angstrom": {"Al": [[9.762, 0.987, 9.779], [1.557, 4.887, 6.543], [1.043, 7.369, 1.846], [4.149, 5.289, 5.673], [3.886, 7.893, 0.843], [10.09, 9.573, 7.446], [10.004, 6.888, 4.585], [4.963, 4.593, 0.406], [7.128, 1.884, 1.022], [1.127, 4.152, 9.224], [6.082, 2.829, 3.858], [10.229, 2.174, 6.749], [6.642, 6.879, 2.0]], "N": [[4.339, 4.8, 9.093], [7.169, 2.633, 8.154], [6.11, 7.797, 3.523], [1.343, 3.061, 2.637], [0.332, 8.117, 3.361], [1.006, 8.483, 8.249], [3.599, 2.285, 3.997], [4.503, 10.177, 3.511], [2.603, 0.113, 9.207], [0.134, 3.857, 7.583], [9.975, 7.081, 0.552], [3.776, 6.658, 6.937], [0.145, 4.409, 0.388], [8.319, 4.975, 9.302], [3.41, 1.409, 1.324], [0.712, 1.562, 0.479], [2.437, 2.889, 9.342], [6.597, 0.626, 10.113], [4.982, 6.273, 1.239], [7.184, 4.394, 3.815], [2.047, 5.841, 2.271], [10.204, 9.645, 5.657], [7.383, 8.29, 0.934], [6.175, 8.215, 6.346], [8.168, 4.382, 6.41], [3.014, 1.108, 6.132], [1.767, 5.745, 8.394], [8.191, 6.835, 5.007], [3.267, 3.803, 6.77], [8.678, 1.712, 5.86], [9.873, 0.556, 3.531], [2.104, 4.484, 4.836], [9.228, 2.93, 2.584], [8.683, 2.369, 0.079], [6.067, 1.654, 2.426], [4.58, 1.762, 8.32], [10.051, 5.267, 3.634]], "O": [[6.383, 3.483, 0.261], [6.144, 8.566, 9.022], [2.053, 8.484, 0.684], [10.208, 0.901, 8.055], [3.477, 7.606, 9.438], [0.805, 6.569, 6.053], [6.529, 0.208, 7.415], [9.481, 9.749, 10.324], [3.588, 7.742, 2.604], [5.854, 5.396, 5.959], [6.134, 2.523, 5.558], [1.996, 10.307, 3.89], [0.848, 2.296, 5.186], [7.669, 9.667, 4.697], [4.936, 9.446, 0.976], [4.019, 9.383, 7.435], [9.56, 6.475, 7.869], [8.123, 5.465, 1.617], [8.499, 8.955, 7.829], [3.909, 4.023, 1.81], [4.355, 5.506, 3.934], [3.792, 8.357, 5.064]], "Si": [[8.971, 8.384, 0.486], [4.581, 8.498, 3.666], [3.744, 5.856, 2.519], [7.1, 8.134, 4.878], [6.187, 1.286, 8.555], [3.048, 2.709, 2.406], [7.662, 3.454, 9.541], [10.19, 2.885, 1.08], [7.291, 5.355, 5.288], [9.272, 5.54, 0.306], [6.363, 9.367, 0.036], [2.313, 1.463, 10.292], [7.469, 2.771, 6.439], [3.5, 0.524, 7.691], [4.78, 0.583, 2.026], [4.472, 8.118, 6.514], [3.774, 3.304, 8.361], [2.163, 8.849, 9.413], [0.106, 2.138, 3.588], [3.467, 6.155, 8.49], [8.666, 4.503, 3.009], [8.922, 0.265, 4.992], [1.273, 4.749, 3.348], [6.92, 9.025, 7.626], [0.719, 6.941, 7.687], [9.09, 4.922, 7.711], [0.542, 9.621, 4.079], [3.342, 0.582, 4.51], [2.672, 2.85, 5.41]]}}, "run_times": ["melt and quench on the learned potential PET-MAD-S 1.6 (with VASP's single points, to correct its pressure), 6 runs (96 to 101 atoms): 5,559 to 7,226 s each on 4 vCPUs (AMD EPYC).", "r²SCAN+rVV10 relaxation in VASP, 6 runs (96 to 101 atoms): 154 to 391 s each on 16 vCPUs (AMD EPYC, Intel Xeon).", "r²SCAN response to a field in VASP, 4 runs (96 to 101 atoms): 710 to 802 s each on 16 vCPUs (AMD EPYC).", "r²SCAN+rVV10 force constants in VASP, 4 runs (96 to 101 atoms): 309 to 562 s each on 16 vCPUs (AMD EPYC, Intel Xeon).", "r²SCAN+rVV10 elastic constants in VASP, 6 runs (96 to 101 atoms): 571 to 752 s each on 16 vCPUs (AMD EPYC).", "HSE06 levels in VASP, 4 runs (96 to 101 atoms): 97 to 190 s each on 16 vCPUs (AMD EPYC).", "r²SCAN optical spectrum in VASP, 4 runs (96 to 101 atoms): 272 to 697 s each on 16 vCPUs (AMD EPYC, Intel Xeon)."]}